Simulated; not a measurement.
{"formula": "Ir2CoGa", "space_group": "P4/mmm", "property": "relaxed structure and formation energy", "method": {"name": "r²SCAN", "program": "our DFT code", "known_error": "On magnetic metals in our tests, it missed measured formation enthalpies by 0.08 eV per atom and volumes by 2% on average. Its competing phases and elements may have used any of our builds. Put on one zero, their energies agreed within 0.13 meV per atom in nine of ten, but about one magnetic run in fifty ended in another state."}, "notes": ["A learned potential took the relaxation's first steps, and DFT finished it. No distortion of lower symmetry was looked for, except any that an order of spins or orbitals brings, so the crystal may be unstable against one.", "The values with spin–orbit coupling rest on a further run, with no atom moved and the spins started along c. All the others leave it out. In our tests on six compounds, our DFT code and VASP differed by 0.01 eV per atom on average in the coupling's effect on the formation energy.", "The hull is built from a list of measured and predicted phases of these elements, in the same method. Most of those were relaxed by a learned potential and then loosely by DFT, which in a few left the potential's cell as it was.", "In our tests the cohesive energies of 22 transition metals missed by 0.4 eV per atom on average, and a compound carries its elements' errors in proportion.", "The states at the Fermi level are averaged over about 0.1 eV.", "The formation energy is relative to fcc Ir, ferromagnetic fcc Co (lower in r²SCAN than its usual form) and α-Ga.", "r²SCAN puts the magnetic metals Cr, Fe and Co too low in energy beside many of their compounds, so one that has been made can seem unstable, most of all where that element is among its competing phases. In our tests, the formation energies of CoSb, Co₂P, Zr₂Co, HfCo₂, FeGe, FeSi and Cr₃Si lay about 0.1 to 0.2 eV per atom above measured ones, but those of Pt's alloys with Cr or Fe (CrPt₃, FePt, FePt₃ and Fe₃Pt) lay about as far below.", "r²SCAN can give a metal moments that are too large, or that the real one lacks, and can choose the wrong order."], "caution": "Some of these results are doubtful; see the notes after them.", "structure": {"cell": {"a": 2.987, "c": 6.005}, "sites": [["Ir", "2g", 0, 0, 0.2498], ["Co", "1c", 0.5, 0.5, 0], ["Ga", "1d", 0.5, 0.5, 0.5]], "relaxed_in": "r²SCAN", "before_relaxation": {"source": "a calculated one from the Alexandria database", "space_group": "P4/mmm", "cell": {"a": 2.8, "c": 6.992}, "sites": [["Ir", "2g", 0, 0, 0.2442], ["Co", "1c", 0.5, 0.5, 0], ["Ga", "1d", 0.5, 0.5, 0.5]]}}, "values": {"formation_energy_eV_per_atom": -0.146, "energy_above_hull_meV_per_atom": 74, "cohesive_energy_eV_per_atom": 5.6, "band_gap_eV": 0.0, "states_at_fermi_level_per_eV_per_atom": 0.69, "unenhanced_sommerfeld_coefficient_mJ_per_K2_per_mol_of_atoms": 1.62, "density_g_per_cm3": 15.9, "volume_Å3_per_atom": 13.4, "magnetic_order": "ferromagnetic", "kind_of_order_is_decided_in_this_method": true, "net_moment_μB_per_formula_unit": 3.02, "formation_energy_with_spin_orbit_eV_per_atom": -0.125, "band_gap_with_spin_orbit_eV": 0.0, "states_at_fermi_level_with_spin_orbit_per_eV_per_atom": 0.67, "dimensions_of_bonding": 3, "is_polar": false, "nearest_neighbours_Å": {"Ir–Co": 2.59, "Ir–Ga": 2.59}, "neighbours": {"Ir": "4 Co at 2.59 Å, 4 Ga at 2.59 Å and 6 Ir (4 at 2.99 and 2 at 3.00 Å)", "Co": "8 Ir at 2.59 Å, 4 Co at 2.99 Å and 2 Ga at 3.00 Å", "Ga": "8 Ir at 2.59 Å, 4 Ga at 2.99 Å and 2 Co at 3.00 Å"}, "lowest_mixture_of_other_formulas": [{"formula": "IrGa", "space_group": "C2/m", "share_of_atoms": 0.5, "formation_energy_eV_per_atom": -0.441, "structure_is_by_analogy": true}, {"formula": "Co", "share_of_atoms": 0.25}, {"formula": "Ir", "share_of_atoms": 0.25}], "energy_above_that_mixture_meV_per_atom": 74}, "notes_on_the_results": {"notes": ["The crystal's relaxation moved far from the starting structure.", "Another structure of this formula, one built by analogy with a form of Ir₂FeGa, in space group Fm-3m, lies 41 meV per atom below the crystal. That structure has a formation energy of −0.187 eV per atom and 13.3 Å³ per atom, and is listed with 4 atoms in its primitive cell. On its own mesh of k-points, that structure's gap is zero in r²SCAN.", "The IrGa in the mixture lies 11 meV per atom below a measured form, which is in space group Pm-3m (COD 1523837)."]}, "run_times": {"relaxation_and_ground_state": ["The learned potential PET-OMat, first guess at the structure, which DFT may not use (4 atoms): 6 s on 4 vCPUs (AMD EPYC).", "Our DFT code, r²SCAN single point, 16 runs: from 8 s (4 atoms, 192 k-points, spin-polarised) to 46 s (8 atoms, 400 k-points, spin-polarised, light settings) on 4 vCPUs (Intel Xeon), summing to 4.8 min.", "Our DFT code, r²SCAN single point, 2 runs (16 atoms, spin-polarised): 18 s (250 k-points, light settings) and 53 s (968 k-points) on 16 vCPUs (Intel Xeon).", "Our DFT code, r²SCAN relaxation, 2 runs (4 atoms, spin-polarised): 20 s (648 k-points, 6 steps) and 40 s (726 k-points, 12 steps) on 4 vCPUs (Intel Xeon).", "Our DFT code, r²SCAN relaxation, 3 runs (spin-polarised): from 22 s (4 atoms, 3,872 k-points, 4 steps) to 46 s (16 atoms, 162 k-points, 5 steps) on 16 vCPUs (Intel Xeon), summing to 92 s.", "Our DFT code, r²SCAN single point, 3 runs (8 atoms, spin-polarised): from 49 s (392 k-points, light settings) to 1.9 min (864 k-points) on 4 vCPUs (Intel Xeon), summing to 4.4 min.", "Our DFT code, r²SCAN relaxation, with its SCF unconverged (8 atoms, 324 k-points, spin-polarised, 9 steps): 2.8 min on 16 vCPUs (Intel Xeon).", "Our DFT code, r²SCAN relaxation (8 atoms, 324 k-points, spin-polarised, 6 steps): 2.3 min on 16 vCPUs (Intel Xeon).", "Our DFT code, r²SCAN single point with band energies (4 atoms, 3,872 k-points, bands at 364 k-points, spin-polarised): 15 s on 16 vCPUs (Intel Xeon).", "Our DFT code, r²SCAN single point with density of states (4 atoms, 2,744 k-points, spin-polarised): 37 s on 4 vCPUs (Intel Xeon).", "Our DFT code, r²SCAN+SOC single point with density of states (4 atoms, 2,744 k-points): 46 s on 16 vCPUs (Intel Xeon).", "Together these used 3.1 vCPU-hours."]}}